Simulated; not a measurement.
{"formula": "ScAlTeO6", "space_group": "P-31c", "property": "point defect", "of": {"defect": "O vacancy"}, "method": {"name": "r²SCAN supercell at one k-point, searched from several starting structures in PBEsol, corrected for its size, and set against HSE06's band edges", "program": "VASP 6.6.1, with our DFT code for the band edges and the permittivity, and pydefect 0.10.1 for the correction", "known_error": "Seven anion vacancies' levels were 0.6 eV from measured ones on average; formation energies were 0.5 eV off for Schottky and Frenkel pairs, nearly all in halides, and a like calculation of neutral oxygen vacancies was 0.8 eV off."}, "notes": ["Charges from +2 to 0 were calculated, in a supercell of 72 atoms whose images lie 9.9 Å apart. There, at one mean-value k-point, away from Γ, VASP relaxed six defect structures with PBEsol, and then, with r²SCAN, the best at each charge that the defect held. A relaxation stops, often at its first step in the second functional, once it is predicted to gain under 4 meV more in the first or 8 meV in the second, and that gain is counted. One that runs out of steps may have up to 50 meV left. The size correction (after Kumagai and Oba) uses a static permittivity of 13.3 to 13.4 by axis.", "The remaining notes are on the crystal's structure and ground state.", "The gap in r²SCAN is typically 20 to 30% too narrow, by our tests."], "caution": "Some of these results are doubtful; see the notes after them.", "structure": {"cell": {"a": 4.957, "c": 9.149}, "sites": [["Sc", "2b", 0, 0, 0], ["Al", "2c", "1/3", "2/3", 0.25], ["Te", "2d", "2/3", "1/3", 0.25], ["O", "12i", 0.0026, 0.355, 0.1361]], "relaxed_in": "r²SCAN", "starting_structure": "a calculated one from the Alexandria database"}, "values": {"host_band_gap_eV": 5.29, "stable_charges": [2, 1, 0], "further_charges_may_be_stable": true, "transition_levels": [{"charges": "+2/+1", "above_valence_band_eV": 2.08, "below_conduction_band_eV": 3.22}, {"charges": "+1/0", "above_valence_band_eV": 2.23, "below_conduction_band_eV": 3.06}], "formation_energy_with_fermi_level_at_valence_band_top_eV": {"+2": -2.25, "+1": -0.18, "0": 2.05}, "formation_energy_with_fermi_level_in_mid_gap_eV": 2.05, "growth_for_these_energies": {"favours_the_defect": "most", "chemical_potentials_from_elements_at_0_K_eV": {"O": -1.5}, "in_equilibrium_with": ["the phases into which the crystal would decompose, in its place", "solid Sc₂TeO₆ from the Materials Project", "solid Sc₂Te₅O₁₃ from the Materials Project", "solid Sc₆TeO₁₂ (structure by analogy)"]}, "opposite_growth": {"chemical_potentials_from_elements_at_0_K_eV": {"O": -1.1}, "in_equilibrium_with": ["the phases into which the crystal would decompose, in its place", "O₂ gas at 1000 K and 1 bar"], "adds_to_formation_energy_eV": 0.4}, "unpaired_electrons": {"+2": 0, "+1": 1, "0": 0}, "capture_of_a_carrier": {"charge_before": 1, "captures": "electron", "zero_phonon_line_eV": 3.06, "relaxation_energy_eV": 1.28, "mean_phonon_energy_meV": 66, "huang_rhys_factor": 19.2, "classical_barrier_to_nonradiative_capture_eV": 0.62, "emission_peak_if_radiative_eV": 1.79, "emission_width_at_300_K_eV": 0.74}}, "ground_state": {"method": "r²SCAN", "program": "our DFT code", "energy_above_hull_meV_per_atom": 24, "magnetic_order": "none"}, "notes_on_the_results": {"notes": ["Aligned by the mean electrostatic potential, HSE06's valence-band top lies 0.84 eV below r²SCAN's, and its conduction-band bottom 0.46 eV above r²SCAN's, whose gap is 3.99 eV with the supercell's settings. These values leave out spin–orbit coupling, which hardly changes the ground state's gap. Unless it is said below, a deep level stays put while those edges move, so its depth changes by that edge's shift.", "At a charge of +2, its nearest Al (at first 1.90 Å away) moves about 0.25 Å outwards, its nearest Te (at first 1.92 Å away) moves about 0.25 Å outwards, and its nearest Sc (at first 2.15 Å away) moves about 0.3 Å outwards. At a charge of +1, with one unpaired electron and 89% of the atoms' spin on one Te and four O, its nearest Al (at first 1.90 Å away) moves about 0.3 Å outwards, its nearest Te (at first 1.92 Å away) moves by under 0.05 Å on average, and its nearest Sc (at first 2.15 Å away) moves about 0.25 Å outwards. At a charge of 0, its nearest Al (at first 1.90 Å away) moves about 0.25 Å outwards, its nearest Te (at first 1.92 Å away) moves about 0.2 Å inwards, and its nearest Sc (at first 2.15 Å away) moves about 0.25 Å outwards.", "These energies put the crystal 24 meV per atom above its competing phases of other formulas, which is within the functional's error, so it is taken as level with them, which narrows the chemical potentials' range or fixes them.", "At a charge of +1 the defect can capture an electron from the conduction-band bottom, which frees 3.06 eV. The atoms then move, by 2.7 amu^½ Å in mass-weighted distance, and give 1.28 eV to phonons, so the emission peaks at 1.79 eV. Of that relaxation, 0.39 eV is the correction for the cell's size, mostly for the ions' polarisation beyond it. The motion and its forces are only those within the cell. By the forces that set off that motion, the phonons' mean energy is 66 meV, and so the Huang–Rhys factor is 19. That makes the band 0.69 eV wide at half its height in the cold, and 0.74 eV at 300 K. The two states' parabolas cross 0.62 eV up, which is the classical barrier to capture without light. Any error in HSE06's gap passes into these energies. Stiff modes rule the phonons' mean energy, so the Huang–Rhys factor is a lower bound. The electron is taken from its band's edge, though by this method it first traps itself in this crystal, by 0.85 eV, which would lower the zero-phonon line by as much. In our tests in GaN, this method's emission peaks were 0.15 to 0.9 eV too low.", "No run was made at a negative charge, since the search stops where PBEsol shows no level of the defect's own for more electrons, so such a state isn't ruled out.", "O₂ is taken as no richer than at 1000 K and 1 bar, and all else is at 0 K. With the Fermi level less than 1.13 eV above the valence-band top its energy is below zero, so it would form until it had pushed the Fermi level back.", "The charge +1 is stable by only 0.08 eV, which is within this method's error, so it may not be stable at all. HSE06 often makes so wide a gap too narrow, by a few tenths of an eV or, in the widest, by over 2 eV, so levels may lie further from one edge or both than is given, and one just inside the true gap may be missed. The edges' error also passes into the formation energies of charged states, and of those with a shallow or localised carrier."]}, "run_times": {"this_property": ["Our DFT code, r²SCAN single point (18 atoms, 75 k-points): 7 s on 4 vCPUs (AMD EPYC).", "Our DFT code, HSE06 single point with band energies (18 atoms, 32 k-points, bands at 3 k-points): 35 s on 16 vCPUs (AMD EPYC).", "Our DFT code, r²SCAN single point with band energies (18 atoms, 144 k-points, bands at 4 k-points): 12 s on 4 vCPUs (AMD EPYC).", "Our DFT code, r²SCAN DFPT Γ-point phonons, permittivity and Born charges with their ground state (18 atoms, 75 k-points, further k-points of its own for the field's response): 35 s on 16 vCPUs (AMD EPYC).", "pydefect, finite-size charge corrections, 7 runs: 2 to 3 s each on 4 vCPUs, summing to 16 s.", "Its runs, timed or not, include those on the perfect crystal, and any on an element, but not those behind its hull of competing phases."]}}